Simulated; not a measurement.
{"formula": "FeTa2S6", "space_group": "Cm", "property": "Seebeck coefficient against doping and temperature", "of": {"carriers": "electrons"}, "method": {"name": "Boltzmann equation at a constant relaxation time, on r²SCAN's bands with spin–orbit coupling and without rVV10", "program": "The DFT code and BoltzTraP2 26.3.1", "known_error": "In our only tests with gaps over 1 eV in r²SCAN, on three oxides and TiCoSb, whose gaps reach 2.2 eV, it fell short of all 14 measured coefficients, typically by a third."}, "notes": ["Each mass is that of one parabolic band with as many electrons and the same conductivity or Seebeck coefficient. Those are of the electrons alone, and count the undoped crystal's own among them.", "The values without an axis are for grains of all orientations side by side. In so low a symmetry the axes are the conductivity's principal ones, which are found anew at each doping and temperature.", "While one sign of carrier conducts, the coefficient depends on how the relaxation time changes with energy, and not on its length. The second set of values has scattering in proportion to the density of states, which in doped crystals missed measurements by more, nearly always falling short, and sometimes had the wrong sign.", "Doping only moves the Fermi level in the static crystal's bands, which is crude at 10²¹ per cm³. Phonon drag and polarons are left out, and whether the crystal can be so doped or so heated isn't calculated.", "The remaining notes are on the crystal's structure and ground state.", "The gap in r²SCAN+rVV10 is typically 20 to 30% too narrow, by our tests."], "caution": "Some of these results are doubtful; see the notes after them.", "structure": {"cell": {"a": 5.59, "b": 9.678, "c": 6.384, "beta": 106.78}, "sites": [["Fe", "2a", 0, 0, 0], ["Ta", "4b", -0.0003, 0.3333, 0.0004], ["S", "2a", 0.6031, 0, 0.7535], ["S", "2a", 0.7646, 0, 0.2456], ["S", "4b", 0.0765, 0.1582, 0.754], ["S", "4b", 0.2392, 0.1582, 0.2468]], "relaxed_in": "r²SCAN+rVV10", "starting_structure": "a calculated one, made by putting other elements into a structure from the Materials Project or the Crystallography Open Database and relaxing it with the learned potential PET-OMat"}, "values": {"net_doping_per_cm3": [1e+18, 1e+19, 1e+20, 1e+21], "seebeck_coefficient_microvolt_per_K": {"300 K": [-721, -523, -332, -163], "600 K": [-820, -622, -424, -231], "900 K": [-573, -660, -466, -270]}, "seebeck_coefficient_with_scattering_by_density_of_states_microvolt_per_K": {"300 K": [-580, -383, -194, -68], "600 K": [-727, -529, -333, -158], "900 K": [-234, -591, -405, -217]}, "seebeck_coefficient_by_axis_microvolt_per_K": {"best conducting": {"300 K": [-710, -512, -322, -156], "600 K": [-815, -617, -419, -227], "900 K": [-552, -656, -463, -267]}, "second": {"300 K": [-751, -553, -359, -181], "600 K": [-832, -633, -435, -239], "900 K": [-551, -663, -470, -272]}, "third": {"300 K": [-688, -490, -298, -132], "600 K": [-801, -602, -405, -217], "900 K": [-775, -662, -465, -272]}}, "conductivity_over_relaxation_time_1e18_per_ohm_m_s": {"300 K": [0.014, 0.14, 1.3, 11], "600 K": [0.0093, 0.093, 0.92, 8.6], "900 K": [0.01, 0.075, 0.74, 7.1]}, "conductivity_over_relaxation_time_by_axis_1e18_per_ohm_m_s": {"best conducting": {"300 K": [0.021, 0.21, 2.0, 16], "600 K": [0.013, 0.13, 1.3, 12], "900 K": [0.015, 0.1, 1.0, 9.9]}, "second": {"300 K": [0.014, 0.14, 1.4, 13], "600 K": [0.011, 0.11, 1.1, 11], "900 K": [0.013, 0.095, 0.94, 9.1]}, "third": {"300 K": [0.006, 0.059, 0.56, 4.0], "600 K": [0.0032, 0.032, 0.31, 2.8], "900 K": [0.003, 0.024, 0.24, 2.3]}}, "undoped_seebeck_coefficient_microvolt_per_K": {"600 K": 10, "900 K": 32}, "undoped_seebeck_coefficient_with_scattering_by_density_of_states_microvolt_per_K": {"600 K": 485, "900 K": 399}, "undoped_seebeck_coefficient_by_axis_microvolt_per_K": {"best conducting": {"600 K": 56, "900 K": 65}, "second": {"600 K": 87, "900 K": 75}, "third": {"600 K": -869, "900 K": -544}}, "undoped_conductivity_over_relaxation_time_1e18_per_ohm_m_s": {"600 K": 8e-05, "900 K": 0.0076}, "undoped_conductivity_over_relaxation_time_by_axis_1e18_per_ohm_m_s": {"best conducting": {"600 K": 0.00012, "900 K": 0.011}, "second": {"600 K": 0.00011, "900 K": 0.01}, "third": {"600 K": 1.6e-05, "900 K": 0.0014}}, "undoped_carriers_of_each_sign_per_cm3": {"600 K": 4100000000000000.0, "900 K": 4.7e+17}, "fermi_level_above_the_conduction_band_bottom_eV": {"300 K": [-0.14, -0.08, -0.02, 0.06], "600 K": [-0.36, -0.24, -0.12, 0.01], "900 K": [-0.59, -0.42, -0.24, -0.06]}, "conductivity_mass_in_electron_masses": {"300 K": [2.0, 2.0, 2.1, 2.5], "600 K": [3.0, 3.0, 3.1, 3.3], "900 K": [3.8, 3.8, 3.8, 4.0]}, "seebeck_mass_in_electron_masses": {"300 K": [5.8, 5.9, 6.1, 6.9], "600 K": [6.3, 6.3, 6.3, 6.3], "900 K": [5.8, 5.8, 5.8, 5.7]}, "highest_power_factor_over_relaxation_time_1e10_W_per_m_K2_s": {"300 K": 30, "600 K": 46, "900 K": 52}, "doping_at_that_power_factor_per_cm3": {"300 K": 1e+21, "600 K": 1e+21, "900 K": 1e+21}, "seebeck_coefficient_at_that_power_factor_microvolt_per_K": {"300 K": -163, "600 K": -231, "900 K": -270}, "gap_of_these_bands_eV": 1.26}, "ground_state": {"method": "r²SCAN+rVV10", "program": "dft", "energy_above_hull_meV_per_atom": 42, "magnetic_order": "none"}, "notes_on_the_results": {"notes": ["The undoped crystal's own electrons and holes change the coefficient by 10 μV/K or more up to 10¹⁸ per cm³ at 900 K, and the second set's often at heavier doping and lower temperature too. Those values hang on the gap, and on giving electrons and holes the same relaxation time. r²SCAN usually makes a gap too narrow. HSE06 gives these bands a gap of 1.79 eV.", "The bands have a gap of 1.26 eV, against a gap of 1.34 eV without spin–orbit coupling.", "Within 0.3 eV of their bottom, the conduction bands have minima at a point near k = (0.55, 0, −0.22) (2 valleys), at a point near k = (0.29, 0.83, −0.15) (2 valleys, in one spin–orbit branch, 0.04 eV higher), at a point near k = (0.29, 0.83, −0.13) (4 valleys, in one spin–orbit branch, 0.04 eV higher), at the zone-boundary point k = (0.5, 0.5, −0.5) (2 valleys, in one spin–orbit branch, 0.07 eV higher) and further off at other points. Here k is in the reciprocal axes of the conventional cell. Valleys with a barrier of under 15 meV between them count as one. Where the coupling parts the spins, a valley that is named for a point may lie beside it. Where two bands cross, the interpolation can make the crossing look like a valley.", "The sums count the calculated bands' states within 1.2 eV of the band edges, with BoltzTraP2's limit on the Fermi function's argument (fd._FD_XMAX) set to 60. For the second set, our script finds the mean squared velocity at each energy in bins of 0.005 meV, on up to eight randomly shifted k-meshes.", "BoltzTraP2 interpolated the bands from 392 k-points that symmetry leaves distinct, and misses further points near the edges by about 1 meV. As a check, the sums were repeated with those further points in the interpolation, with other random shifts. That changes the given tables of Seebeck coefficients and conductivities by 1% or less, with a coefficient's size taken as at least 86 μV/K and at most 500.", "The undoped values hang on the gap, and the coefficient above all on the assumption that electrons and holes have the same relaxation time. At 600 K they hold only for a perfect crystal, since a real one's defects can outnumber so few carriers. At 300 K so few carriers cross the gap that they aren't given.", "The highest power factor is sought among the dopings of 10¹⁷ to 10²¹ per cm³ that give the coefficient the carriers' own sign, and leave the Fermi level within 0.5 eV of the gap. At 300, 600 and 900 K it is still rising at one of those limits."]}, "run_times": {"this_property": ["r²SCAN single point, 2 runs (9 atoms): 11 s (63 k-points) and 23 s (240 k-points) on 4 vCPUs (AMD EPYC).", "r²SCAN single point with band energies, 3 runs (9 atoms, 63 k-points): from 10 s (bands at 10 k-points) to 28 s (bands at 136 k-points) on 4 vCPUs (AMD EPYC), summing to 53 s.", "r²SCAN+SOC single point with band energies, 3 runs (9 atoms, 63 k-points): from 25 s (bands at 77 k-points) to 63 s (bands at 301 k-points) on 16 vCPUs (Intel Xeon), summing to 2.0 min.", "BoltzTraP2, band interpolation and Boltzmann transport, 2 runs (9 atoms, 18 bands): 35 s (432 irreducible k-points) and 36 s (392 irreducible k-points) on 4 vCPUs (Intel Xeon).", "BoltzTraP2, band interpolation and search for valleys (9 atoms, 18 bands, 392 irreducible k-points): 7 s on 4 vCPUs (AMD EPYC).", "Together these used 43 vCPU-minutes."]}}